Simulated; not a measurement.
{"formula": "Ti3Mn2Ru", "space_group": "P4/mmm", "property": "optical response and colour of a metal", "method": {"name": "r²SCAN", "program": "dft", "known_error": "In our tests on 21 metals, its reflectance near 633 nm missed the measured one by 4 percentage points in the median, but by 19 to 28 in copper, TiN and AuAl₂, and in an earlier test by 38 in VN."}, "notes": ["The spectrum is that of independent particles, without local fields or spin–orbit coupling. The free electrons' damping isn't calculated, but taken as 0.1 eV. The transitions between bands are smeared by 0.1 eV, and their lifetimes, which would smooth peaks and dips, are left out.", "A reflectance is a flat surface's at normal incidence, and the colour is that of its mirror reflection in daylight. They and ε are means over polarisations. The film is free-standing and has that mean ε, and the sunlight is AM1.5G. The sphere is far smaller than the wavelength, and a value for a range is a mean over photon energy. The dip is the lowest clear local minimum from 390 to 750 nm, and its place is only rough.", "These are the figures of the magnetic order that is given, and can change much with that order. The plasma energy and colour can be far off if the moments are false.", "The lowest plasmon is taken as the first energy at which ε₁ rises through zero with an ε₂ under 2, or under 5 if that zero is sharp. The strongest peak of energy loss can lie far higher. Over 8 eV ε₁ often grazes zero, so the plasmon can be many eV wide, and another zero could have counted. Its energy hasn't been tested against measurement.", "The remaining notes are on the crystal's structure and ground state.", "r²SCAN can give a metal moments that are too large, or that the real one lacks, and can choose the wrong order."], "caution": "The crystal's structure or ground state is in some doubt; see the notes after the results.", "structure": {"cell": {"a": 3.038, "c": 9.117}, "sites": [["Ti", "1a", 0, 0, 0], ["Ti", "2g", 0, 0, 0.3316], ["Mn", "2h", 0.5, 0.5, 0.1636], ["Ru", "1d", 0.5, 0.5, 0.5]], "relaxed_in": "r²SCAN", "starting_structure": "a calculated one from the Alexandria database"}, "values": {"unscreened_plasma_energy_of_free_electrons_eV": 4.43, "least_unscreened_plasma_energy_over_polarisations_eV": 3.48, "polarisation_of_plasmon_and_onset": "across c", "lowest_plasmon_eV": 10.59, "interband_onset_eV": null, "reflectance_percent": {"450 nm": 50, "550 nm": 51, "633 nm": 50, "650 nm": 50}, "permittivity_at_633_nm": {"ε1": 6.2, "ε2": 21}, "dip_in_reflectance": {"wavelength_nm": 490, "reflectance_percent": 49}, "interband_ε2": {"0.5 eV": 66, "0.75 eV": 50, "1 eV": 33, "1.25 eV": 25, "1.5 eV": 24, "2 eV": 21, "3 eV": 21, "5 eV": 12}, "colour_CIELAB": {"L*": 76, "a*": 0, "b*": 0, "C*": 1}, "sunlight_absorbed_by_an_opaque_piece_percent": 43, "daylight_through_a_10_nm_film_percent": 21, "width_of_hyperbolic_range_eV": 0.0, "absorption_of_a_small_sphere_in_water_um2_per_um3": {"400 to 700 nm": 10, "700 to 1350 nm": 5.4}, "mean_interband_ε2_from_800_to_2500_nm": 37}, "ground_state": {"method": "r²SCAN", "program": "dft", "energy_above_hull_meV_per_atom": 0, "magnetic_order": "ferrimagnetic", "kind_of_order_is_decided_in_this_method": false}, "notes_on_the_results": {"notes": ["The free electrons' plasma energy is 4.43 eV (4.8 across c and 3.5 along c). The plasmon is given for light polarised across c, where the crystal conducts best. That polarisation's ε₁ first rises through zero at 1.24 eV, but with an ε₂ of 24 that is too damped to count as a plasmon. The lowest zero that is sharp, or has little loss, is the plasmon at 10.59 eV.", "Up to 8 eV, the mean ε₂ of the transitions between bands has a local peak of 27 at 3.6 eV. For light polarised across c, the ε₂ of the transitions between bands is already over 1 at 0.3 eV, the lowest energy that is looked at, so no onset is given. A clear window, in which it stays under 1 just above the plasmon, is looked for only where the plasmon lies under 5 eV.", "At 633 nm, depending on the polarisation, it reflects 51% across c and 48% along c, a contrast of 3 points.", "The absorption of a small sphere of it in water has no strong, clear peak between 0.5 and 5 eV, but rises to 35 μm² per μm³ by 5 eV. The sphere's plasmon needs ε₁ near −3.5 and a small ε₂.", "From 1.25 eV to 1.56 eV, ε₁ is negative for one polarisation and positive for another, and that is the widest of several such stretches. But to count as hyperbolic it has to be larger in size than ε₂ in both, and no such range is 0.05 eV wide. Within that stretch it comes nearest at 1.32 eV, where ε is 2.8 + 24i across c and −3.0 + 29i along c.", "The remaining notes are on the crystal's structure and ground state.", "The magnetic order is undecided, since the lowest states are too close to rank with confidence."]}, "run_times": {"this_property": ["r²SCAN single point with independent-particle optics (6 atoms, 1,024 k-points, 100 bands, k·p interpolation between the k-points, spin-polarised): 2.4 min on 4 vCPUs (AMD EPYC)."]}}